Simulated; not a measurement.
{"formula": "RhSF", "space_group": "P3m1", "property": "point defect", "of": {"defect": "Br on S's site"}, "method": {"name": "HSE06 supercell at one k-point, with the atoms held where r²SCAN+rVV10 left them after a search in PBEsol, and corrected for its size", "program": "VASP 6.6.1, with our DFT code for the band gap and the permittivities, and pydefect 0.10.1 for the correction"}, "notes": ["Charges from +1 to −3 were calculated, in a supercell of 54 atoms whose images lie 9.8 Å apart. There, at one mean-value k-point, away from Γ, VASP relaxed 20 defect structures with PBEsol, and then, with r²SCAN+rVV10, the best at each charge that the defect held. A relaxation stops, often at its first step in the second functional, once it is predicted to gain under 4 meV more in the first or 8 meV in the second, and that gain is counted. One that runs out of steps may have up to 50 meV left. The size correction (after Kumagai and Oba) uses a static permittivity of 5.0 to 17.5 by axis.", "Each charge's spin was chosen at a k-point that splits degenerate levels, and in PBEsol unless another came close there, so a higher one may be the true one. Only the nearest neighbours are listed, so longer bonds may be left out.", "The remaining notes are on the crystal's structure and ground state.", "In our tests on compounds of Rh, Ir, Pd, Pt or Au with oxygen or a halogen, the gap in r²SCAN+rVV10 was typically 30 to 50% narrower than HSE06's, which may itself be too wide."], "structure": {"cell": {"a": 3.276, "c": 4.817}, "sites": [["Rh", "1a", 0, 0, 0], ["S", "1b", "1/3", "2/3", 0.2467], ["F", "1c", "2/3", "1/3", 0.7524]], "relaxed_in": "r²SCAN+rVV10", "starting_structure": "a guess, made by putting other elements into another crystal's structure, and relaxing or resizing it with learned potentials"}, "values": {"host_band_gap_eV": 2.05, "stable_charges": [1, 0, -1], "transition_levels": [{"charges": "+1/0", "above_valence_band_eV": 1.28, "below_conduction_band_eV": 0.76}, {"charges": "0/-1", "above_valence_band_eV": 1.91, "below_conduction_band_eV": 0.14}]}, "ground_state": {"method": "r²SCAN+rVV10", "program": "our DFT code", "energy_above_hull_meV_per_atom": 0, "magnetic_order": "none"}, "notes_on_the_results": {"notes": ["VASP then ran HSE06 on four of the defect's structures and on the perfect cell, with the atoms held. Those are the states that were stable in r²SCAN or might become so, and the hybrid hasn't tested any other charge. The valence-band top is the perfect cell's highest level, moved by r²SCAN's step from its k-point to the true top, and the gap of 2.0 eV is HSE06's by our DFT code.", "As the Fermi level rises through the gap, the defect's charge goes from +1 to 0, then −1. (+1/0) lies 1.28 eV above the valence-band top and 0.76 eV below the conduction-band bottom. (0/−1) lies 1.91 eV above the valence-band top and 0.14 eV below the conduction-band bottom.", "Counting from the valence-band top, the study from r²SCAN+rVV10's energies, in the same gap, has (+1/0) at 1.33 eV; (0/−1) unsettled at 1.86 eV. That study's energy at a charge of 0 isn't plain r²SCAN's, whose self-interaction tends to spread a carrier. The trapped electron's energy is taken from its orbital, as calculated in the same structure without that carrier.", "At a charge of +1, it has 3 Rh at 2.39 Å and 3 F at 2.91 Å, where S had 3 Rh at 2.23 Å and 3 F at 3.08 Å. At a charge of 0, with one unpaired electron and 77% of the atoms' spin on one Rh, it has 3 Rh at 2.38 to 2.54 Å and 1 F at 2.84 Å, where S had 3 Rh at 2.23 Å, and lies 0.3 Å off the site. At a charge of −1, with two unpaired electrons and 77% of the atoms' spin on two Rh, it has 3 Rh at 2.39 to 2.56 Å and 2 F at 2.81 Å, where S had 3 Rh at 2.23 Å, and lies 0.4 Å off the site.", "With self-interaction taken out, the study in r²SCAN traps an electron 0.72 eV from the conduction-band bottom, at a charge of 0. Methods can differ by half an eV or more on such a carrier, even on one structure."], "on_the_method": {"known_error": "Twenty donors' levels were 0.13 eV from measured ones on average, but the eight deeper than 0.1 eV were 0.3 off and the worst 1.2."}}, "run_times": {"this_property": ["Our DFT code, r²SCAN single point, 2 runs (3 atoms): 3 s (972 k-points) and 4 s (240 k-points) on 4 vCPUs.", "Our DFT code, r²SCAN single point with band energies, 3 runs (3 atoms, 240 k-points): from 3 s (bands at 17 k-points) to 6 s (bands at 193 k-points) on 4 vCPUs (AMD EPYC), summing to 13 s.", "Our DFT code, HSE06 single point with band energies (3 atoms, 384 k-points, bands at 3 k-points): 14 s on 16 vCPUs (Intel Xeon).", "Our DFT code, r²SCAN single point with band energies (3 atoms, 450 k-points, bands at 4 k-points): 7 s on 4 vCPUs (Intel Xeon).", "Our DFT code, r²SCAN DFPT Γ-point phonons, permittivity and Born charges with their ground state (3 atoms, 384 k-points, further k-points of its own for the field's response): 19 s on 4 vCPUs (Intel Xeon).", "pydefect, finite-size charge corrections, 27 runs: 2 to 3 s each on 4 vCPUs, summing to 57 s.", "Its runs, timed or not, include those on the perfect crystal, and the semilocal search for the defect's structures."]}}